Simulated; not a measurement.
{"material": "amorphous SiO₂/largely crystalline HfO₂ with an oxide layer of 75% Ho and 25% Ti", "family": "dipole layers between amorphous silica and largely crystalline hafnia", "design": {"dopant": "Ti", "codopant": "Ho", "share": 75}, "added_cations_1e14_per_cm2": {"Ho": 5.44, "Ti": 1.81}, "method": "Learned potentials made this structure. NEP89 quenched the two films, and PET-MAD relaxed them, and then, with every mass set to 25 u, melted the middle of the stack at 5000 K, held it at 3200 K for 4.5 ps, cooled it to 1400 K in 9 ps and then to 100 K, and relaxed it. r²SCAN in our DFT code at 500 eV (PAW, Γ point, dipole correction) then relaxed it for up to 12 steps, towards 0.12 eV/Å. Atoms tagged 0 stayed where the potentials put them, and those tagged 2 moved as one body. The undoped stacks' and crystalline oxides' values were calculated beforehand in our DFT code, with the same PAW files. A threshold shift is the vacuum step of a blank, which is the same stack with a layer of HfO₂, less this stack's. The learned potential is poor for open 4f shells, so it melted Y in place of Ho, and only the DFT relaxation tells the two apart. There Ho is trivalent, with its 4f electrons held in the core, so their levels are left out of the gap.", "check_against_measurements": "This method missed its check: for six elements, differences between mean shifts were 0.32 V off, where 0.25 was allowed and predicting no change gives 0.44. That supports a large change's direction, and not its size. The other quantities are unchecked. No measured shift was compared for Ho. Measured with Ti alone, in other stacks: about +0.25 V for 1 nm of its oxide (Maeng et al., Applied Physics Letters 96, 082905, 2010).", "limits": "There is no silicon channel, gate metal or fixed charge, and the layer was put at the interface by hand. The potentials have no explicit long-range electrostatics. PET-MAD's energies favour large dipoles more than r²SCAN's do, so it probably exaggerates differences between layers. The slab's free faces can set its gap. The melt's height is fixed by an assumed volume for each oxide, which the added thickness mostly repeats.", "note": "This is one small glass. Its step scatters from glass to glass by 0.6 to 1.2 V, depending on the layer, so only the mean of many is a prediction. A state's shares are as our DFT code divides it among the atoms, and another division would give other shares.", "caution": "Some of these results are doubtful; see the notes after them.", "zero_of_the_shifts": "The blank only adds HfO₂ to HfO₂, which should shift nothing, yet its vacuum step lies 0.26 ± 0.05 V from that of the stack with no layer, for an unknown cause. So the zero of these shifts is unsure by about that much, and those from the blank were mostly more negative than the measured ones. This layer's mean shift is negative from the blank and positive from the stack with no layer, so the calculation doesn't show which way it moves a threshold.", "threshold_shift_of_all_cells_V": {"mean": -0.199, "standard_error": 0.074, "cells": 127, "mean_from_the_stack_with_no_layer": 0.061}, "r2SCAN": {"vacuum_step_hafnia_less_silica_eV": -2.37, "slab_gap_eV": 3.057, "highest_filled_state_shares": {"O": 0.96, "Si": 0.03, "Hf": 0.0, "Ho": 0.01, "Ti": 0.0}, "lowest_empty_state_shares": {"O": 0.2, "Si": 0.0, "Hf": 0.06, "Ho": 0.0, "Ti": 0.72}, "threshold_shift_V": 0.908, "largest_force_left_eV_per_angstrom": 0.114, "dopants": {"Ho": {"effective_coordination_number": 5.4, "oxygen_bond_angstrom": 2.256, "share_of_its_oxygens_on_Si": 0.36, "share_of_its_oxygens_on_Hf": 0.6}, "Ti": {"effective_coordination_number": 4.26, "oxygen_bond_angstrom": 1.88, "share_of_its_oxygens_on_Si": 0.33, "share_of_its_oxygens_on_Hf": 0.67}}, "Si_O_Si_bridges": 42, "oxygens_on_one_Si": 12, "O_O_bonds": 0}, "structure_from_the_learned_potentials": {"cell_angstrom": [10.5, 10.5, 29.0], "elements": "O Si O O O O O O O O O O O Si Si Si O O Si Si O O O O Si Si O Si Si O Si O Si O O O O Si O Si Si O O O Si O O O O O Si O O O O O O O Si O Si O Si O O Si Si Si Si O O O Hf O O Hf Hf O O O O O O O O O O O O Hf O O O Hf O Hf O O O O O O Hf O Hf O O Hf Hf Hf O O Hf O O O Hf Hf O O O O Hf O Hf Hf O Hf O Hf O Hf O O Hf Hf O O O Hf O O O Hf Ho O O O Ho O Ho O O O Ti Ho O O Ho O O O Ho O Ti", "tags": "011001110001000011001101111100011001001110000010100101100001111000110011111211222221112122211112112122211122112122221122112121221122211222111212111111111111111111111", "positions_angstrom": [[9.02, 7.674, 6.053], [9.688, 7.875, 11.449], [3.077, 7.18, 10.712], [6.569, 7.898, 8.663], [5.704, 0.952, 7.704], [3.026, 7.819, 15.068], [9.317, 6.821, 12.629], [2.453, 1.491, 10.054], [7.184, 9.766, 6.115], [5.627, 4.313, 5.487], [6.888, 3.154, 7.371], [1.257, 3.473, 11.343], [9.786, 10.264, 6.012], [10.114, 6.482, 6.391], [3.222, 9.884, 6.333], [6.782, 3.162, 5.743], [0.556, 7.515, 10.661], [5.19, 8.403, 11.522], [4.653, 4.762, 6.752], [9.652, 3.538, 6.027], [5.54, 6.108, 10.324], [9.57, 4.188, 12.628], [3.261, 10.345, 7.885], [5.71, 2.563, 9.779], [9.714, 5.542, 13.533], [1.932, 7.814, 9.781], [1.927, 9.441, 9.738], [10.147, 9.706, 13.821], [9.175, 4.836, 8.649], [6.327, 1.685, 5.253], [5.993, 0.391, 6.181], [7.334, 10.155, 10.22], [2.592, 9.238, 14.415], [0.166, 2.249, 5.886], [3.303, 5.57, 6.328], [9.62, 9.37, 12.278], [5.41, 5.811, 7.718], [2.508, 6.942, 6.745], [3.58, 9.607, 13.191], [5.246, 2.253, 11.308], [7.717, 8.869, 9.369], [2.224, 7.022, 8.337], [3.272, 8.268, 6.252], [9.987, 6.098, 7.983], [8.67, 9.215, 6.543], [1.891, 0.118, 5.712], [8.493, 7.856, 10.4], [4.352, 3.371, 7.589], [4.985, 0.633, 11.507], [10.084, 5.055, 5.581], [0.534, 0.724, 6.415], [9.792, 4.446, 10.057], [1.067, 7.062, 6.033], [1.05, 8.92, 13.944], [6.442, 2.652, 12.309], [8.748, 9.251, 8.165], [8.274, 3.358, 5.171], [9.363, 3.619, 7.611], [5.638, 2.512, 8.178], [3.854, 3.029, 11.603], [4.982, 9.745, 12.381], [8.768, 5.07, 14.792], [10.121, 3.447, 11.268], [4.597, 10.316, 5.613], [0.81, 0.624, 8.045], [6.348, 6.304, 8.918], [2.386, 2.337, 11.461], [4.544, 6.906, 11.341], [2.168, 0.381, 8.934], [7.698, 5.417, 8.913], [6.273, 9.877, 13.373], [4.309, 6.099, 12.712], [1.994, 9.954, 19.705], [0.625, 5.851, 14.233], [9.118, 1.201, 18.113], [2.116, 0.703, 23.396], [0.464, 2.157, 18.433], [8.081, 1.611, 14.109], [3.865, 7.102, 23.828], [3.865, 9.909, 23.768], [7.364, 9.911, 23.776], [7.367, 1.852, 23.826], [3.866, 4.659, 23.773], [9.654, 3.74, 18.061], [0.506, 6.006, 19.787], [9.371, 8.871, 18.098], [9.106, 4.706, 21.82], [3.819, 9.226, 20.243], [9.114, 7.427, 22.012], [9.115, 0.705, 23.398], [5.614, 9.954, 21.815], [7.466, 8.708, 20.129], [3.906, 5.621, 18.721], [5.708, 9.773, 19.677], [0.402, 8.704, 20.161], [2.116, 5.954, 23.4], [3.978, 2.43, 16.162], [1.776, 3.583, 14.785], [9.104, 9.955, 21.814], [1.464, 6.328, 17.098], [7.363, 4.662, 23.782], [5.614, 4.706, 21.819], [5.617, 0.704, 23.4], [7.238, 5.873, 19.441], [5.617, 4.691, 19.691], [2.281, 0.922, 18.273], [3.865, 1.85, 23.826], [0.366, 3.29, 22.3], [3.776, 0.643, 16.928], [2.165, 4.742, 19.706], [2.113, 4.701, 21.818], [5.21, 0.852, 18.375], [3.867, 8.54, 22.297], [2.116, 2.175, 22.009], [5.616, 7.427, 22.015], [2.113, 9.95, 21.813], [8.947, 1.07, 15.839], [9.141, 4.922, 19.535], [0.363, 9.909, 23.766], [0.366, 7.102, 23.826], [4.729, 9.631, 16.059], [0.338, 0.736, 19.899], [0.366, 8.539, 22.296], [2.425, 0.155, 15.32], [7.366, 3.295, 22.303], [9.086, 10.158, 19.646], [7.367, 7.103, 23.829], [3.866, 3.291, 22.3], [0.522, 3.448, 20.142], [7.023, 1.98, 18.223], [0.367, 1.85, 23.825], [9.114, 5.956, 23.403], [5.618, 2.177, 22.014], [5.457, 8.297, 18.383], [0.406, 7.485, 18.364], [5.616, 5.955, 23.404], [9.116, 2.179, 22.012], [0.364, 4.66, 23.771], [4.035, 5.293, 15.99], [6.6, 9.354, 15.342], [2.059, 3.703, 17.926], [2.115, 7.424, 22.01], [3.84, 3.616, 20.254], [7.365, 8.544, 22.3], [7.919, 0.775, 11.939], [7.661, 2.688, 16.375], [8.916, 9.536, 14.891], [7.29, 0.129, 16.708], [0.138, 4.764, 16.301], [2.137, 8.677, 18.126], [7.53, 7.553, 18.016], [7.335, 3.386, 19.927], [5.553, 3.61, 17.977], [6.714, 7.577, 16.005], [1.532, 1.826, 14.603], [3.776, 7.428, 17.163], [7.304, 0.66, 19.76], [0.288, 2.044, 16.288], [2.811, 5.721, 14.166], [9.465, 2.011, 11.19], [9.327, 6.219, 17.867], [2.119, 1.564, 12.866], [7.255, 3.478, 14.334], [10.454, 0.786, 14.133], [3.859, 3.977, 17.164]]}, "structure_after_r2SCAN": {"cell_angstrom": [10.5, 10.5, 29.0], "elements": "O Si O O O O O O O O O O O Si Si Si O O Si Si O O O O Si Si O Si Si O Si O Si O O O O Si O Si Si O O O Si O O O O O Si O O O O O O O Si O Si O Si O O Si Si Si Si O O O Hf O O Hf Hf O O O O O O O O O O O O Hf O O O Hf O Hf O O O O O O Hf O Hf O O Hf Hf Hf O O Hf O O O Hf Hf O O O O Hf O Hf Hf O Hf O Hf O Hf O O Hf Hf O O O Hf O O O Hf Ho O O O Ho O Ho O O O Ti Ho O O Ho O O O Ho O Ti", "tags": "011001110001000011001101111100011001001110000010100101100001111000110011111211222221112122211112112122211122112122221122112121221122211222111212111111111111111111111", "positions_angstrom": [[9.02, 7.674, 6.053], [9.835, 7.774, 11.345], [3.247, 7.349, 10.646], [6.569, 7.898, 8.663], [5.704, 0.952, 7.704], [3.525, 7.818, 15.026], [9.506, 6.719, 12.546], [2.59, 1.571, 9.912], [7.184, 9.766, 6.115], [5.627, 4.313, 5.487], [6.888, 3.154, 7.371], [1.39, 3.47, 11.314], [9.786, 10.264, 6.012], [10.114, 6.482, 6.391], [3.222, 9.884, 6.333], [6.782, 3.162, 5.743], [0.676, 7.377, 10.565], [5.503, 8.347, 11.382], [4.653, 4.762, 6.752], [9.652, 3.538, 6.027], [5.573, 6.03, 10.314], [9.581, 4.009, 12.546], [3.261, 10.345, 7.885], [5.865, 2.585, 9.758], [9.915, 5.402, 13.38], [2.022, 7.84, 9.752], [1.904, 9.473, 9.763], [10.632, 9.572, 13.606], [9.175, 4.836, 8.649], [6.327, 1.685, 5.253], [5.993, 0.391, 6.181], [7.388, 10.096, 10.227], [3.059, 9.165, 14.288], [0.166, 2.249, 5.886], [3.303, 5.57, 6.328], [9.963, 9.267, 12.134], [5.41, 5.811, 7.718], [2.508, 6.942, 6.745], [3.985, 9.524, 13.044], [5.442, 2.257, 11.282], [7.752, 8.817, 9.365], [2.224, 7.022, 8.337], [3.272, 8.268, 6.252], [9.987, 6.098, 7.983], [8.67, 9.215, 6.543], [1.891, 0.118, 5.712], [8.579, 7.81, 10.373], [4.352, 3.371, 7.589], [5.211, 0.639, 11.452], [10.084, 5.055, 5.581], [0.534, 0.724, 6.415], [9.851, 4.444, 10.039], [1.067, 7.062, 6.033], [1.528, 8.789, 13.796], [6.682, 2.595, 12.27], [8.748, 9.251, 8.165], [8.274, 3.358, 5.171], [9.363, 3.619, 7.611], [5.638, 2.512, 8.178], [4.048, 3.053, 11.528], [5.354, 9.704, 12.216], [9.046, 5.013, 14.71], [10.263, 3.376, 11.16], [4.597, 10.316, 5.613], [0.81, 0.624, 8.045], [6.348, 6.304, 8.918], [2.581, 2.377, 11.327], [4.659, 6.938, 11.304], [2.168, 0.381, 8.934], [7.698, 5.417, 8.913], [6.682, 9.82, 13.18], [4.372, 6.205, 12.689], [2.864, 9.587, 19.326], [0.916, 5.474, 13.906], [10.024, 0.848, 17.726], [3.028, 0.419, 23.04], [1.321, 1.88, 18.136], [8.488, 1.39, 13.928], [4.777, 6.818, 23.472], [4.777, 9.625, 23.412], [8.276, 9.627, 23.42], [8.279, 1.568, 23.47], [4.777, 4.375, 23.418], [10.439, 3.421, 17.926], [1.4, 5.681, 19.325], [10.236, 8.544, 17.707], [10.017, 4.422, 21.464], [4.711, 8.965, 19.893], [10.026, 7.143, 21.656], [10.026, 0.421, 23.042], [6.526, 9.67, 21.459], [8.37, 8.469, 19.763], [4.749, 5.419, 18.404], [6.586, 9.595, 19.354], [1.253, 8.392, 19.794], [3.028, 5.67, 23.044], [5.068, 2.322, 15.752], [2.587, 3.427, 14.584], [10.016, 9.67, 21.458], [1.982, 5.941, 16.439], [8.275, 4.378, 23.426], [6.526, 4.422, 21.463], [6.528, 0.42, 23.044], [8.052, 5.701, 19.125], [6.439, 4.516, 19.355], [3.091, 0.593, 17.914], [4.777, 1.566, 23.47], [1.278, 3.006, 21.944], [4.617, 0.608, 16.613], [3.066, 4.429, 19.362], [3.025, 4.417, 21.462], [5.973, 0.723, 18.156], [4.779, 8.255, 21.941], [3.028, 1.891, 21.653], [6.527, 7.143, 21.659], [3.025, 9.666, 21.457], [9.609, 0.947, 15.586], [9.905, 4.705, 19.255], [1.275, 9.625, 23.41], [1.278, 6.818, 23.47], [5.416, 9.506, 15.854], [1.214, 0.422, 19.553], [1.278, 8.255, 21.94], [3.024, 0.124, 15.146], [8.277, 3.011, 21.947], [9.978, 9.851, 19.272], [8.279, 6.819, 23.473], [4.778, 3.006, 21.944], [1.527, 3.094, 19.818], [7.812, 1.792, 17.947], [1.279, 1.566, 23.469], [10.026, 5.672, 23.047], [6.53, 1.893, 21.658], [6.376, 8.12, 18.104], [1.271, 7.13, 17.892], [6.528, 5.671, 23.048], [10.027, 1.894, 21.656], [1.276, 4.376, 23.415], [4.814, 5.233, 15.696], [7.285, 9.27, 15.055], [3.046, 3.363, 17.608], [3.027, 7.14, 21.655], [4.761, 3.351, 19.918], [8.277, 8.26, 21.944], [8.153, 0.767, 11.79], [8.531, 2.61, 16.173], [9.452, 9.337, 14.721], [7.91, 0.064, 16.469], [0.435, 4.455, 15.993], [3.038, 8.206, 17.836], [8.369, 7.328, 17.657], [8.191, 3.193, 19.634], [6.414, 3.452, 17.658], [7.216, 7.475, 15.741], [2.117, 1.735, 14.387], [4.882, 7.342, 16.73], [8.213, 0.442, 19.413], [0.902, 2.07, 15.946], [3.066, 5.694, 14.263], [9.717, 1.908, 10.986], [10.053, 5.896, 17.533], [2.401, 1.42, 12.612], [7.694, 3.284, 14.185], [10.96, 0.625, 13.969], [4.724, 3.843, 16.784]]}, "notes_on_the_results": {"known_limit": "Where our DFT code holds a lanthanide's 4f shell in the core, it uses pslibrary's PAW files with an added f projector. That projector was set by agreement with VASP, so a repeat in VASP isn't wholly independent. "}, "run_times": ["melt and quench of 2 cells with the learned potential PET-MAD, 64 runs (165 atoms): 2,099 to 6,058 s each on 4 vCPUs (AMD EPYC, Intel Xeon).", "r²SCAN relaxation in our DFT code, 128 runs (165 atoms): 140 to 911 s each on 16 vCPUs (AMD EPYC, Intel Xeon).", "HSE06 single point in our DFT code, 4 runs (165 atoms): 481 to 736 s each on 16 vCPUs (AMD EPYC)."]}